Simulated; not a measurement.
{"property": "binding energies and charge levels of a defect pair", "host": "monoclinic HfO₂", "formula": "HfO2", "space_group": "P2_1/c", "defect": "C on a site of O next to Sn on a site of Hf", "symbol": "C_O–Sn_Hf", "method": "The defects' values and the gaps are calculated by DFT, and not measured. The main ones are the hybrid HSE06's, with PBE0's and r²SCAN's beside them where those were obtained. The program is the DFT code, a plane-wave PAW code, at 420 eV, with one mean-value k-point in each supercell. In every functional the cell is held at r²SCAN's lattice, and the host's sites and the distances between them are r²SCAN's. At each charge r²SCAN relaxed many starts in the small cell (sites, bonds made or broken, spins and random moves), and the best of those in the main cell. HSE06 then relaxed the best few at the charges that might be stable, with further starts where a carrier might settle on one atom. PBE0, whose gap is wider, relaxed HSE06's lowest states again. Charged cells have Kumagai and Oba's correction (Phys. Rev. B 89, 195205), by our own code, with the static permittivity. Band edges are the perfect crystal's in the same functional, a hybrid's from a coarse mesh plus r²SCAN's change to a fine one, and they aren't shifted to the measured gap. As a check of the size, r²SCAN's lowest structures were relaxed again in the large cell. There is no spin–orbit coupling, dispersion term or vibrational energy. Each run's spin is collinear and fixed. Open shells with no net spin were tried only on dangling bonds in a covalent crystal, or where some moments had turned over by themselves. Holes on separate anions were mostly tried only with parallel spins, so their net spin is undecided.", "known_error": "Against 60 measured levels of pairs, most of them in Si and none a deep one in an oxide, this method's HSE06 missed by 0.09 eV on average and by at most 0.42, so close levels or spins may be in the wrong order, and 14 of the 60 came out metastable or at or beyond a band's edge. Against 18 measured binding energies HSE06 missed by 0.21 eV on average and by at most 0.74, nearly always binding too strongly. Other functionals' values weren't checked against measurements. Levels in wide-gap oxides and nitrides are probably less sure, since they move with the share of exact exchange. The large cell moved about 95% of r²SCAN's levels and bindings by 0.09 eV or less, though it tends to move a layered host's further. Searching 61 defects again, with three times the random moves, found a lower state in HSE06 for 5 of them, by 0.2 to 0.5 eV, and at 7 of 183 stable charges.", "definitions": "The two parts are nearest neighbours of their kinds of site, and an interstitial lies beside its partner or on an atom beside it. A binding energy is the separate parts' energy less the pair's, so it's positive where they attract. At a fixed charge the parts share it in the cheapest way that their counted states allow, which may leave a hole (h⁺) or an electron (e⁻) to the crystal. At a given Fermi level each has its own stable charge, and electrons come and go at that level. A neutral defect is the lowest of its neutral state and its charged ones with their carriers given to the crystal, at the band's edge or self-trapped. Each charge has the lowest sites, shape and spin that were found for it, so a level may join states on unlike sites. Levels are thermodynamic. Stable charges, structures and unlabelled values are HSE06's. A level at or just beyond an edge is of a localised state, and may lie inside the real gap, above all where HSE06's is too narrow. Another functional's values are for the same charges, from its own valence band, and may lie outside its own gap. They're left out where no such state was obtained in it, or its lowest isn't counted. A state isn't counted if a carrier has over 30% of its weight spread on the far half of the atoms, so shallow, hydrogen-like levels are missing, and such a donor or acceptor shows as charged across the gap. Nor is one in which the host breaks down at an extreme charge, by joining its anions with more holes than the parts bring or by further atoms leaving their sites, though most that have a milder charge's shape do count, as do most pairs with v_O at +2. Such states weren't searched in full. A state's energy is its cell's less the perfect cell's, with its electrons exchanged at the valence band's top and no reservoir for its atoms. Its nearest atoms are in Å from its middle. An atom's moment is the spin in its share of the cell, which can be a neighbour's dangling bond's. A small v is a vacancy.", "notes_with_values_in_HSE06_unless_they_name_another_method": ["Some of these results are doubtful; see the notes after them."], "band_gap_eV": {"HSE06": 5.69, "PBE0": 6.45, "r2SCAN": 4.59}, "binding_energies": {"at_fixed_charge": [{"reaction": "C_O(+6) + Sn_Hf(0) → C_O–Sn_Hf(+6)", "binding_eV": {"HSE06": -0.45, "PBE0": -0.46, "r2SCAN": -0.54, "r2SCAN_in_the_large_cell": -0.64}}, {"reaction": "C_O(+4) + Sn_Hf(0) → C_O–Sn_Hf(+4)", "binding_eV": {"HSE06": 0.7, "PBE0": 0.68, "r2SCAN": 0.47, "r2SCAN_in_the_large_cell": 0.43}}, {"reaction": "C_O(+2) + Sn_Hf(0) → C_O–Sn_Hf(+2)", "binding_eV": {"HSE06": 1.32, "PBE0": 1.31, "r2SCAN": 0.86, "r2SCAN_in_the_large_cell": 0.85}}, {"reaction": "C_O(-2) + Sn_Hf(0) → C_O–Sn_Hf(-2)", "binding_eV": {"HSE06": 0.96, "PBE0": 0.96, "r2SCAN": 0.87, "r2SCAN_in_the_large_cell": 0.88}}, {"reaction": "C_O(-2) + Sn_Hf(-2) → C_O–Sn_Hf(-4)", "binding_eV": {"HSE06": -1.11, "PBE0": -1.12, "r2SCAN": -1.05, "r2SCAN_in_the_large_cell": -1.06}}], "by_fermi_level_in_HSE06": [{"fermi_level": "the host's own trapped hole's", "reaction": "C_O(+6) + Sn_Hf(+1) + e⁻ → C_O–Sn_Hf(+6)", "binding_eV": {"HSE06": -0.5}}, {"fermi_level": "mid-gap", "reaction": "C_O(+3) + Sn_Hf(0) + e⁻ → C_O–Sn_Hf(+2)", "binding_eV": {"HSE06": 1.22}}, {"fermi_level": "the conduction band's bottom", "reaction": "C_O(-2) + Sn_Hf(-2) → C_O–Sn_Hf(-4)", "binding_eV": {"HSE06": -1.11}}], "between_neutral_defects_in_HSE06": {"binding_eV": {"HSE06": 0.89}, "with_their_carriers_in_the_crystal": []}, "further_apart_in_r2SCAN": {"charge": -2, "about": "Some pairings beyond nearest neighbours, on the nearest pair's kinds of site, each relaxed once at its spin, with no search. A negative energy means that it's bound more strongly.", "pairings": [{"sites_apart_Å": 3.84, "energy_above_the_nearest_pair_eV": {"r2SCAN": 0.86}}, {"sites_apart_Å": 4.02, "energy_above_the_nearest_pair_eV": {"r2SCAN": 0.91}}, {"sites_apart_Å": 4.24, "energy_above_the_nearest_pair_eV": {"r2SCAN": 0.79}}, {"sites_apart_Å": 4.36, "energy_above_the_nearest_pair_eV": {"r2SCAN": 0.83}}, {"sites_apart_Å": 4.45, "energy_above_the_nearest_pair_eV": {"r2SCAN": 0.87}}, {"sites_apart_Å": 4.49, "energy_above_the_nearest_pair_eV": {"r2SCAN": 0.86}}, {"sites_apart_Å": 4.6, "energy_above_the_nearest_pair_eV": {"r2SCAN": 0.8}}, {"sites_apart_Å": 4.92, "energy_above_the_nearest_pair_eV": {"r2SCAN": 0.87}}]}}, "stable_charges_in_HSE06": [6, 4, 2, -2, -4], "charge_transition_levels": [{"transition": "(+6/+4)", "above_valence_band_eV": {"HSE06": 1.49, "PBE0": 1.87, "r2SCAN": 0.75, "r2SCAN_in_the_large_cell": 0.73}, "below_conduction_band_in_HSE06_eV": 4.2}, {"transition": "(+4/+2)", "above_valence_band_eV": {"HSE06": 2.47, "PBE0": 2.85, "r2SCAN": 1.73, "r2SCAN_in_the_large_cell": 1.72}, "below_conduction_band_in_HSE06_eV": 3.21}, {"transition": "(+2/-2)", "above_valence_band_eV": {"HSE06": 3.01, "PBE0": 3.4, "r2SCAN": 2.14, "r2SCAN_in_the_large_cell": 2.14}, "below_conduction_band_in_HSE06_eV": 2.67}, {"transition": "(-2/-4)", "above_valence_band_eV": {"HSE06": 5.57, "PBE0": 5.97, "r2SCAN": 4.77, "r2SCAN_in_the_large_cell": 4.79}, "below_conduction_band_in_HSE06_eV": 0.12}], "levels_of_metastable_charges_between": [{"transition": "(+6/+5)", "above_valence_band_eV": {"HSE06": 2.14, "r2SCAN": 1.31}, "below_conduction_band_in_HSE06_eV": 3.55}, {"transition": "(+5/+4)", "above_valence_band_eV": {"HSE06": 0.84, "r2SCAN": 0.19}, "below_conduction_band_in_HSE06_eV": 4.84}, {"transition": "(+4/+3)", "above_valence_band_eV": {"HSE06": 2.8, "r2SCAN": 1.91}, "below_conduction_band_in_HSE06_eV": 2.88}, {"transition": "(+3/+2)", "above_valence_band_eV": {"HSE06": 2.14, "r2SCAN": 1.56}, "below_conduction_band_in_HSE06_eV": 3.55}, {"transition": "(+2/+1)", "above_valence_band_eV": {"HSE06": 3.17, "r2SCAN": 1.99}, "below_conduction_band_in_HSE06_eV": 2.52}, {"transition": "(+1/0)", "above_valence_band_eV": {"HSE06": 3.12, "r2SCAN": 2.21}, "below_conduction_band_in_HSE06_eV": 2.57}, {"transition": "(0/-1)", "above_valence_band_eV": {"HSE06": 2.77, "r2SCAN": 2.04}, "below_conduction_band_in_HSE06_eV": 2.92}, {"transition": "(-1/-2)", "above_valence_band_eV": {"HSE06": 3.0, "PBE0": 3.39, "r2SCAN": 2.3, "r2SCAN_in_the_large_cell": 2.32}, "below_conduction_band_in_HSE06_eV": 2.69}, {"transition": "(-3/-4)", "above_valence_band_eV": {"HSE06": 5.4, "r2SCAN": 4.65}, "below_conduction_band_in_HSE06_eV": 0.29}], "parts_alone": {"C_O": {"stable_charges_in_HSE06": [6, 4, 3, 1, -2], "charge_transition_levels": [{"transition": "(+6/+4)", "above_valence_band_eV": {"HSE06": 2.06, "PBE0": 2.44, "r2SCAN": 1.26, "r2SCAN_in_the_large_cell": 1.26}, "below_conduction_band_in_HSE06_eV": 3.62}, {"transition": "(+4/+3)", "above_valence_band_eV": {"HSE06": 2.62, "PBE0": 3.0, "r2SCAN": 1.74, "r2SCAN_in_the_large_cell": 1.76}, "below_conduction_band_in_HSE06_eV": 3.07}, {"transition": "(+3/+1)", "above_valence_band_eV": {"HSE06": 2.87, "PBE0": 3.25, "r2SCAN": 2.06, "r2SCAN_in_the_large_cell": 2.05}, "below_conduction_band_in_HSE06_eV": 2.82}, {"transition": "(+1/-2)", "above_valence_band_eV": {"HSE06": 2.97, "PBE0": 3.36, "r2SCAN": 2.19, "r2SCAN_in_the_large_cell": 2.2}, "below_conduction_band_in_HSE06_eV": 2.72}], "levels_of_metastable_charges_between": [{"transition": "(+6/+5)", "above_valence_band_eV": {"HSE06": 2.76, "r2SCAN": 1.94}, "below_conduction_band_in_HSE06_eV": 2.93}, {"transition": "(+5/+4)", "above_valence_band_eV": {"HSE06": 1.36, "r2SCAN": 0.58}, "below_conduction_band_in_HSE06_eV": 4.32}, {"transition": "(+3/+2)", "above_valence_band_eV": {"HSE06": 2.95, "PBE0": 3.33, "r2SCAN": 2.12, "r2SCAN_in_the_large_cell": 2.11}, "below_conduction_band_in_HSE06_eV": 2.74}, {"transition": "(+2/+1)", "above_valence_band_eV": {"HSE06": 2.79, "PBE0": 3.17, "r2SCAN": 1.99, "r2SCAN_in_the_large_cell": 1.99}, "below_conduction_band_in_HSE06_eV": 2.9}, {"transition": "(+1/0)", "above_valence_band_eV": {"HSE06": 3.08, "PBE0": 3.48, "r2SCAN": 2.31, "r2SCAN_in_the_large_cell": 2.32}, "below_conduction_band_in_HSE06_eV": 2.61}, {"transition": "(0/-1)", "above_valence_band_eV": {"HSE06": 2.87, "PBE0": 3.24, "r2SCAN": 1.99, "r2SCAN_in_the_large_cell": 2.0}, "below_conduction_band_in_HSE06_eV": 2.82}, {"transition": "(-1/-2)", "above_valence_band_eV": {"HSE06": 2.96, "PBE0": 3.36, "r2SCAN": 2.26, "r2SCAN_in_the_large_cell": 2.28}, "below_conduction_band_in_HSE06_eV": 2.73}]}, "Sn_Hf": {"stable_charges_in_HSE06": [1, 0, -2], "charge_transition_levels": [{"transition": "(+1/0)", "above_valence_band_eV": {"HSE06": 0.16, "PBE0": 0.54}, "below_conduction_band_in_HSE06_eV": 5.53}, {"transition": "(0/-2)", "above_valence_band_eV": {"HSE06": 4.54, "PBE0": 4.94, "r2SCAN": 3.82, "r2SCAN_in_the_large_cell": 3.82}, "below_conduction_band_in_HSE06_eV": 1.15}], "levels_of_metastable_charges_between": [{"transition": "(0/-1)", "above_valence_band_eV": {"HSE06": 4.76, "PBE0": 5.17, "r2SCAN": 4.01, "r2SCAN_in_the_large_cell": 4.01}, "below_conduction_band_in_HSE06_eV": 0.92}, {"transition": "(-1/-2)", "above_valence_band_eV": {"HSE06": 4.31, "PBE0": 4.71, "r2SCAN": 3.62, "r2SCAN_in_the_large_cell": 3.63}, "below_conduction_band_in_HSE06_eV": 1.37}]}}, "states": [{"method": "HSE06", "charge": 6, "stable_for_fermi_levels_eV": [0.0, 1.49], "net_spin_μB": 0, "structure": "One O lies between the sites, with 1 C at 1.28 Å, 1 Sn at 2.12 Å, 4 O at 2.18 to 2.75 Å and 1 Hf at 2.32 Å. One C lies between the sites, with 3 O at 1.24 to 1.28 Å and 2 Hf at 2.60 to 2.70 Å. One Sn lies 0.85 Å from a 7-fold site of Hf, with 6 O at 1.94 to 2.38 Å. A 3-fold site of O is empty, 1.64 Å from the O, 1.95 Å from the C and 2.67 Å from the Sn. A 3-fold site of O is empty, 1.02 Å from the O, 1.82 Å from the C and 2.71 Å from the Sn. The two empty sites are 2.57 Å apart.", "energy_eV": {"HSE06": 10007.548}, "of_which_Kumagai_Oba_correction_eV": 2.66, "nearest_atoms": ["O 0.25 -0.27 0.05", "C 0.84 0.79 -0.35", "Sn -1.73 -0.17 -0.69", "O 0.35 1.53 -1.22", "O 1.94 1.10 0.23", "O -1.64 -1.52 -2.06", "O -2.30 1.24 0.55", "O -2.03 -1.58 0.70", "O -2.07 1.08 -2.22", "O 2.84 -1.48 0.50", "Hf 2.09 -2.72 -1.14", "Hf 1.70 -0.53 1.85", "Hf -1.48 2.40 2.14", "O -4.00 -0.84 -0.43", "O -0.48 1.33 3.64", "O 1.16 -1.75 -2.73", "Hf 2.14 2.88 -1.17", "O 0.38 3.18 2.20", "O 0.26 -3.56 -1.24", "O 0.33 -1.81 2.33", "O 3.05 1.14 -2.17", "O 2.26 1.06 2.97", "Hf -3.21 -2.73 -1.06"], "next_state_found": {"method": "HSE06", "higher_by_eV": {"HSE06": 0.41}, "net_spin_μB": 0, "structure": "One C lies between the sites, with 3 O at 1.25 to 1.29 Å and 2 Hf at 2.58 to 2.62 Å. One Sn lies 0.47 Å from a 7-fold site of Hf, with 5 O at 1.93 to 2.12 Å. A 3-fold site of O is empty, 2.13 Å from the C and 2.51 Å from the Sn. Those two atoms are 2.66 Å apart. Of the host's other atoms, these have drawn apart: Hf–O from 2.04 to 2.87 Å and Hf–O from 2.14 to 2.81 Å."}}, {"method": "HSE06", "charge": 5, "stable_for_fermi_levels_eV": null, "net_spin_μB": 1, "structure": "One C lies between the sites, with 3 O at 1.27 to 1.29 Å and 2 Hf at 2.64 to 2.70 Å. One Sn lies between the sites, with 5 O at 1.99 to 2.38 Å. A 7-fold site of Hf is empty, 1.47 Å from the C and 1.44 Å from the Sn. A 3-fold site of O is empty, 2.67 Å from the C and 1.87 Å from the Sn. The two empty sites are 2.05 Å apart. Those two atoms are 2.86 Å apart. Its largest moments, in μB, are 0.40 on Sn, 0.17 on O and 0.12 on O.", "energy_eV": {"HSE06": 10009.686}, "of_which_Kumagai_Oba_correction_eV": 1.775}, {"method": "HSE06", "charge": 4, "stable_for_fermi_levels_eV": [1.49, 2.47], "net_spin_μB": 0, "structure": "One Sn lies between the sites, with 3 O at 1.99 to 2.18 Å. One C lies between the sites, with 3 O at 1.26 to 1.29 Å and 1 Hf at 2.60 Å. A 7-fold site of Hf is empty, 1.47 Å from the Sn and 1.45 Å from the C. A 3-fold site of O is empty, 1.15 Å from the Sn and 2.74 Å from the C. The two empty sites are 2.05 Å apart. Those two atoms are 2.67 Å apart. Of the host's other atoms, these have drawn apart: Hf–O from 2.24 to 2.92 Å.", "energy_eV": {"HSE06": 10010.529}, "of_which_Kumagai_Oba_correction_eV": 1.116, "nearest_atoms": ["Sn -0.05 -1.04 -0.21", "C -0.33 1.55 0.39", "O 0.32 1.81 -0.67", "O -1.61 1.55 0.50", "O 0.27 1.30 1.50", "O -1.37 -1.24 -1.68", "O -1.72 -1.34 0.98", "O 0.43 -3.10 -0.74", "Hf 1.93 -0.12 2.05", "Hf 2.46 -2.47 -0.78", "O 3.20 -1.28 0.89", "O -1.91 1.48 -2.06", "O 1.43 -1.57 -2.39", "Hf -1.16 2.66 2.59", "O 0.57 -1.52 2.59", "O -1.79 3.95 1.01", "O 2.85 1.38 0.74"], "next_state_found": {"method": "HSE06", "higher_by_eV": {"HSE06": 0.08}, "net_spin_μB": 0, "structure": "One C lies between the sites, with 3 O at 1.38 to 1.42 Å, 1 Sn at 2.13 Å and 2 Hf at 2.76 to 2.82 Å. One Sn lies between the sites, with 4 O at 1.95 to 2.12 Å and 1 C at 2.13 Å. A 7-fold site of Hf is empty, 1.14 Å from the C and 1.02 Å from the Sn. A 3-fold site of O is empty, 2.41 Å from the C and 1.91 Å from the Sn. The two empty sites are 2.05 Å apart. Those two atoms are 2.13 Å apart."}}, {"method": "HSE06", "charge": 3, "stable_for_fermi_levels_eV": null, "net_spin_μB": 1, "structure": "One Sn lies between the sites, with 3 O at 1.99 to 2.45 Å and 1 C at 2.27 Å. One C lies between the sites, with 3 O at 1.33 to 1.37 Å, 1 Sn at 2.27 Å and 1 Hf at 2.67 Å. A 7-fold site of Hf is empty, 1.33 Å from the Sn and 1.18 Å from the C. A 3-fold site of O is empty, 1.16 Å from the Sn and 2.54 Å from the C. The two empty sites are 2.05 Å apart. Those two atoms are 2.27 Å apart. Its largest moments, in μB, are 0.35 on C, 0.14 on Sn, 0.12 on O and 0.10 on O.", "energy_eV": {"HSE06": 10013.333}, "of_which_Kumagai_Oba_correction_eV": 0.569}, {"method": "HSE06", "charge": 2, "stable_for_fermi_levels_eV": [2.47, 3.01], "net_spin_μB": 0, "structure": "One Sn lies between the sites, with 2 O at 2.01 to 2.11 Å and 1 C at 2.08 Å. One C lies between the sites, with 3 O at 1.38 to 1.43 Å, 1 Sn at 2.08 Å and 1 Hf at 2.71 Å. A 7-fold site of Hf is empty, 1.25 Å from the Sn and 1.05 Å from the C. A 3-fold site of O is empty, 1.16 Å from the Sn and 2.48 Å from the C. The two empty sites are 2.05 Å apart. Those two atoms are 2.08 Å apart.", "energy_eV": {"HSE06": 10015.473}, "of_which_Kumagai_Oba_correction_eV": 0.198, "nearest_atoms": ["Sn -0.05 -0.78 -0.17", "C -0.39 1.22 0.28", "O 0.27 2.05 -0.61", "O 0.27 1.24 1.54", "O -1.72 1.60 0.64", "O -1.31 -1.26 -1.66", "O -1.70 -1.32 1.02", "Hf 2.37 -2.41 -0.70", "Hf 1.93 -0.07 2.09", "O 3.23 -1.24 0.96", "O -1.89 1.49 -2.00", "O 1.46 -1.56 -2.42", "Hf -1.08 2.63 2.49", "O 0.60 -1.49 2.68", "O 0.56 -3.38 -0.94", "O 2.87 1.41 0.78"], "next_state_found": {"method": "HSE06", "higher_by_eV": {"HSE06": 0.4}, "net_spin_μB": 0, "structure": "One C lies between the sites, with 2 O at 1.42 to 1.48 Å, 1 Sn at 2.06 Å and 2 Hf at 2.37 to 2.57 Å. One Sn lies 0.58 Å from a 7-fold site of Hf, with 4 O at 1.95 to 2.15 Å and 1 C at 2.06 Å. A 4-fold site of O is empty, 1.51 Å from the C and 2.64 Å from the Sn. Those two atoms are 2.06 Å apart."}}, {"method": "HSE06", "charge": 1, "stable_for_fermi_levels_eV": null, "net_spin_μB": 1, "structure": "One C lies 0.71 Å from a 3-fold site of O, with 1 O at 1.40 Å, 1 Sn at 2.13 Å and 2 Hf at 2.32 to 2.33 Å. One Sn lies on a 7-fold site of Hf, with 6 O at 2.06 to 2.62 Å and 1 C at 2.13 Å. Those two atoms are 2.13 Å apart. Of the host's other atoms, these have drawn apart: Hf–O from 2.14 to 3.04 Å. Its largest moments, in μB, are 0.68 on C.", "energy_eV": {"HSE06": 10018.644}, "of_which_Kumagai_Oba_correction_eV": 0.009}, {"method": "HSE06", "charge": 0, "stable_for_fermi_levels_eV": null, "net_spin_μB": 2, "structure": "One C lies on a 3-fold site of O, with 1 Sn at 2.06 Å, 2 Hf at 2.25 to 2.34 Å and 5 O at 2.60 to 2.87 Å. One Sn lies on a 7-fold site of Hf, with 5 O at 2.04 to 2.18 Å and 1 C at 2.06 Å. Those two atoms are 2.06 Å apart. Its largest moments, in μB, are 1.57 on C.", "energy_eV": {"HSE06": 10021.764}, "of_which_Kumagai_Oba_correction_eV": 0}, {"method": "HSE06", "charge": -1, "stable_for_fermi_levels_eV": null, "net_spin_μB": 1, "structure": "One C lies on a 4-fold site of O, with 1 Sn at 2.06 Å, 3 Hf at 2.24 to 2.30 Å and 5 O at 2.68 to 2.84 Å. One Sn lies on a 7-fold site of Hf, with 6 O at 2.04 to 2.61 Å and 1 C at 2.06 Å. Those two atoms are 2.06 Å apart. Its largest moments, in μB, are 0.72 on C.", "energy_eV": {"HSE06": 10024.532}, "of_which_Kumagai_Oba_correction_eV": 0.173}, {"method": "HSE06", "charge": -2, "stable_for_fermi_levels_eV": [3.01, 5.57], "net_spin_μB": 0, "structure": "One C lies on a 4-fold site of O, with 1 Sn at 2.04 Å, 3 Hf at 2.16 to 2.18 Å and 4 O at 2.62 to 2.79 Å. One Sn lies on a 7-fold site of Hf, with 1 C at 2.04 Å and 6 O at 2.06 to 2.67 Å. Those two atoms are 2.04 Å apart.", "energy_eV": {"HSE06": 10027.528}, "of_which_Kumagai_Oba_correction_eV": 0.527, "nearest_atoms": ["C -0.36 -0.63 -0.71", "Sn 0.36 0.63 0.71", "O 2.13 -0.37 1.03", "O 1.40 2.25 -0.03", "O 1.04 1.36 2.57", "Hf -1.91 -1.79 0.25", "Hf 0.65 -2.18 -1.86", "Hf -1.48 0.33 -2.32", "O -1.27 1.83 1.65", "O -0.88 -0.87 2.02", "O -2.75 -1.18 -1.65", "O -1.00 2.02 -1.13", "O 0.07 -0.82 -3.42", "O -0.87 -3.44 -0.93"]}, {"method": "HSE06", "charge": -3, "stable_for_fermi_levels_eV": null, "net_spin_μB": 1, "structure": "One C lies on a 4-fold site of O, with 1 Sn at 2.08 Å, 3 Hf at 2.11 to 2.15 Å and 2 O at 2.60 to 2.73 Å. One Sn lies on a 7-fold site of Hf, with 1 C at 2.08 Å and 6 O at 2.08 to 2.60 Å. Those two atoms are 2.08 Å apart. Its largest moments, in μB, are 0.32 on Sn and 0.13 on C.", "energy_eV": {"HSE06": 10033.269}, "of_which_Kumagai_Oba_correction_eV": 1.04}, {"method": "HSE06", "charge": -4, "stable_for_fermi_levels_eV": [5.57, 5.69], "net_spin_μB": 0, "structure": "One C lies on a 4-fold site of O, with 3 Hf at 2.06 to 2.13 Å, 1 Sn at 2.16 Å and 2 O at 2.61 to 2.66 Å. One Sn lies on a 7-fold site of Hf, with 1 C at 2.16 Å and 6 O at 2.16 to 2.73 Å. Those two atoms are 2.16 Å apart.", "energy_eV": {"HSE06": 10038.668}, "of_which_Kumagai_Oba_correction_eV": 1.745, "nearest_atoms": ["C -0.58 0.72 0.56", "Sn 0.58 -0.72 -0.56", "Hf 0.07 2.08 1.96", "Hf -2.06 -0.42 1.52", "Hf -1.66 1.66 -1.02", "O 2.49 0.23 -0.25", "O 1.37 -1.61 1.42", "O -0.25 0.73 -2.28", "O 1.72 -2.71 -1.35", "O -1.23 -2.19 0.53", "O -2.99 0.23 -0.32", "O -1.08 3.32 0.33", "O -0.76 -2.13 -2.47", "O -0.99 0.59 3.29"], "next_state_found": {"method": "HSE06", "higher_by_eV": {"HSE06": 0.03}, "net_spin_μB": 0, "structure": "One C lies on a 4-fold site of O, with 3 Hf at 2.08 to 2.12 Å, 1 Sn at 2.13 Å and 1 O at 2.60 Å. One Sn lies on a 7-fold site of Hf, with 1 C at 2.13 Å and 5 O at 2.16 to 2.59 Å. Those two atoms are 2.13 Å apart."}}], "search": {"charges_tried": [-6, -5, -4, -3, -2, -1, 0, 1, 2, 3, 4, 5, 6, 7, 8], "r2SCAN_relaxations_in_the_small_cell": 921, "r2SCAN_relaxations_in_the_main_cell": 107, "HSE06_relaxations": 50}, "host_crystal": {"lattice": "relaxed in r²SCAN", "primitive_cell_Å": ["5.1140 0.0000 -0.0063", "0.0000 5.1815 0.0000", "-0.8642 0.0000 5.2243"], "atoms_Å": ["Hf 0.8923 0.2168 1.5230", "Hf 3.3574 4.9648 3.6950", "Hf 3.7896 2.8075 1.0828", "Hf 0.4602 2.3740 4.1351", "O -0.1845 3.8465 2.7241", "O 4.4343 1.3350 2.4938", "O 4.0022 1.2557 5.1060", "O 0.2476 3.9258 0.1120", "O 1.6318 0.8613 3.4243", "O 2.6180 4.3202 1.7937", "O 2.1859 3.4521 4.4058", "O 2.0639 1.7294 0.8121"], "static_permittivity_in_r2SCAN_xx_yy_zz": [19.8, 18.3, 15.0], "supercells": {"small": {"atoms": 96, "nearest_image_Å": 10.6}, "main": {"atoms": 144, "nearest_image_Å": 12.4, "matrix": [[-1, 2, -1], [1, 2, 1], [2, -1, -1]], "k_point": [0.23, -0.23, -0.208]}, "large": {"atoms": 288, "nearest_image_Å": 15.9}}}, "notes_on_the_results": {"notes_with_values_in_HSE06_unless_they_name_another_method": ["C_O–Sn_Hf(+6) has more of the host's atoms off their sites than at -2, so its further carriers may be held by the rearranged host as much as by the defect.", "C_O–Sn_Hf(+6) has a charge correction of 2.7 eV, so its energy is less sure.", "C_O–Sn_Hf(+6) fits a point charge poorly, so its correction may be off by 0.3 eV, by a rough estimate.", "C_O–Sn_Hf(0) has another spin within 0.1 eV, so its spin is undecided.", "C_O–Sn_Hf(-4) has more electrons than such parts usually hold, near the conduction band, so some may be the host's own.", "C_O(+6) has more of the host's atoms off their sites than at -2, so its further carriers may be held by the rearranged host as much as by the defect.", "C_O(+6) has a charge correction of 3.3 eV, so its energy is less sure.", "C_O(+6) fits a point charge poorly, so its correction may be off by 0.2 eV, by a rough estimate.", "C_O(+2) has another spin within 0.1 eV, so its spin is undecided.", "In HSE06 the host traps a hole by itself, 0.10 eV from the band's edge, so a further one that a defect holds no more than 0.05 eV deeper isn't counted."]}, "run_times": ["search of many r²SCAN relaxations, four at a time, in the small cell, 18 runs (96 atoms): 1,716 to 4,350 s each on 16 vCPUs (AMD EPYC).", "r²SCAN relaxation, in the main cell, 116 runs: 79 to 713 s each on 8 vCPUs (AMD EPYC, Intel Xeon).", "HSE06 band edges, in the primitive cell (12 atoms): 17 s on 32 vCPUs (AMD EPYC).", "r²SCAN band edges, in the primitive cell, 2 runs (12 atoms): 8 to 42 s each on 32 vCPUs (AMD EPYC).", "HSE06 relaxation, in the main cell, 51 runs: 7 to 41 s each on one H100.", "r²SCAN relaxation, in the large cell: 94 s on 32 vCPUs (AMD EPYC).", "r²SCAN relaxation, in the large cell, 6 runs: 7 to 12 s each on one H100.", "PBE0 relaxation, in the main cell, 7 runs: 7 to 20 s each on one H100.", "PBE0 band edges, in the primitive cell (12 atoms): 15 s on 32 vCPUs (AMD EPYC)."]}